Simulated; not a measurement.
{"formula": "ScPt6Al", "space_group": "P4/mmm", "property": "optical response and colour of a metal", "method": {"name": "r²SCAN", "program": "dft", "known_error": "In our tests on 21 metals, its reflectance near 633 nm missed the measured one by 4 percentage points in the median, but by 19 to 28 in copper, TiN and AuAl₂, and in an earlier test by 38 in VN."}, "notes": ["The spectrum is that of independent particles, without local fields or spin–orbit coupling. The free electrons' damping isn't calculated, but taken as 0.1 eV. The transitions between bands are smeared by 0.1 eV, and their lifetimes, which would smooth peaks and dips, are left out.", "A reflectance is a flat surface's at normal incidence, and the colour is that of its mirror reflection in daylight. They and ε are means over polarisations. The film is free-standing and has that mean ε, and the sunlight is AM1.5G. The sphere is far smaller than the wavelength, and a value for a range is a mean over photon energy. The dip is the lowest clear local minimum from 390 to 750 nm, and its place is only rough.", "The lowest plasmon is taken as the first energy at which ε₁ rises through zero with an ε₂ under 2, or under 5 if that zero is sharp. The strongest peak of energy loss can lie far higher. Over 8 eV ε₁ often grazes zero, so the plasmon can be many eV wide, and another zero could have counted. Its energy hasn't been tested against measurement."], "values": {"unscreened_plasma_energy_of_free_electrons_eV": 4.6, "least_unscreened_plasma_energy_over_polarisations_eV": 4.41, "polarisation_of_plasmon_and_onset": "none, as they are those of the mean ε", "lowest_plasmon_eV": 20.79, "interband_onset_eV": null, "reflectance_percent": {"450 nm": 64, "550 nm": 55, "633 nm": 56, "650 nm": 55}, "permittivity_at_633_nm": {"ε1": 9.5, "ε2": 29}, "dip_in_reflectance": {"wavelength_nm": 700, "reflectance_percent": 53}, "interband_ε2": {"0.5 eV": 13, "0.75 eV": 26, "1 eV": 36, "1.25 eV": 37, "1.5 eV": 26, "2 eV": 29, "3 eV": 19, "5 eV": 9.4}, "colour_CIELAB": {"L*": 80, "a*": 3, "b*": -6, "C*": 7}, "sunlight_absorbed_by_an_opaque_piece_percent": 41, "daylight_through_a_10_nm_film_percent": 15, "width_of_hyperbolic_range_eV": 0.0, "absorption_of_a_small_sphere_in_water_um2_per_um3": {"400 to 700 nm": 9.1, "700 to 1350 nm": 4.2}, "mean_interband_ε2_from_800_to_2500_nm": 29}, "structure": {"cell": {"a": 3.946, "c": 7.829}, "sites": [["Sc", "1a", 0, 0, 0], ["Pt", "1c", 0.5, 0.5, 0], ["Pt", "1d", 0.5, 0.5, 0.5], ["Pt", "4i", 0, 0.5, 0.2569], ["Al", "1b", 0, 0, 0.5]], "relaxed_in": "r²SCAN", "starting_structure": "a calculated one from the Alexandria database"}, "ground_state": {"method": "r²SCAN", "program": "dft", "energy_above_hull_meV_per_atom": 3, "magnetic_order": "none"}, "notes_on_the_results": {"notes": ["The free electrons' plasma energy is 4.60 eV (4.7 across c and 4.4 along c). The mean ε₁ first rises through zero at 0.69 eV, but with an ε₂ of 28 that is too damped to count as a plasmon. The lowest zero that is sharp, or has little loss, is the plasmon at 20.79 eV.", "Up to 8 eV, the mean ε₂ of the transitions between bands has local peaks of 39 at 1.1 eV and 33 at 2.6 eV. It is already over 1 at 0.3 eV, the lowest energy that is looked at, so no onset is given. A clear window, in which it stays under 1 just above the plasmon, is looked for only where the plasmon lies under 5 eV.", "At 633 nm, depending on the polarisation, it reflects 55% across c and 58% along c, a contrast of 3 points.", "The absorption of a small sphere of it in water has no strong, clear peak between 0.5 and 5 eV, but rises to 58 μm² per μm³ by 5 eV. The sphere's plasmon needs ε₁ near −3.5 and a small ε₂.", "From 1.26 eV to 1.52 eV, ε₁ is negative for one polarisation and positive for another, and that is the widest of several such stretches. But to count as hyperbolic it has to be larger in size than ε₂ in both, and no such range is 0.05 eV wide. Within that stretch it comes nearest at 1.36 eV, where ε is 4.7 + 28i across c and −4.4 + 37i along c."]}, "run_times": {"this_property": ["r²SCAN single point with independent-particle optics (8 atoms, 486 k-points, 135 bands, k·p interpolation between the k-points): 92 s on 4 vCPUs (AMD EPYC)."]}}